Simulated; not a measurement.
{"formula": "TlGaTe2", "space_group": "I4/mcm", "property": "relaxed structure and ground state", "method": {"name": "optB88-vdW", "program": "VASP 6.6.1", "in_general": "The crystal is relaxed with density functional theory in VASP, a plane-wave PAW code, using optB88-vdW, a nonlocal van der Waals functional, with spin. DFT starts from a learned potential's guess (PET-MAD or PET-OMat) where that lies near the starting structure, and from the starting structure too where the guess goes far. A few collinear magnetic orders are tried wherever a moment survives, and the relaxation keeps the starting symmetry unless such an order lowers it. All this is at 0 K, for perfectly ordered crystals, without zero-point energy, spin–orbit coupling or a Hubbard U. VASP gives the energies, forces and stresses, and our own optimiser moves the atoms and the cell, with the stress corrected for the finite cutoff.", "as_run": ["These runs have the PAW file Te_sv_GW, which has Te's 4s, 4p and 4d shells in the valence, though most of our runs in VASP freeze those."], "caveats": ["Spin–orbit coupling, which is left out, may narrow or close this gap. In our tests on 202 insulators with thallium, pooled over methods from PBE and r²SCAN to hybrids and G₀W₀, it took 0.15 eV off the gap in the median, and up to 1.0."]}, "structure": {"cell": {"a": 8.559, "c": 6.933}, "sites": [["Tl", "4a", 0, 0, 0.25], ["Ga", "4b", 0, 0.5, 0.25], ["Te", "8h", 0.1701, 0.6701, 0]], "relaxed_in": "optB88-vdW", "starting_structure": "a measured one from the Crystallography Open Database", "before_relaxation": {"space_group": "I4/mcm", "cell": {"a": 8.429, "c": 6.865}, "sites": [["Tl", "4a", 0, 0, 0.25], ["Ga", "4b", 0, 0.5, 0.25], ["Te", "8h", 0.17, 0.67, 0]]}}, "values": {"volume_Å3_per_atom": 31.75, "density_g_per_cm3": 6.92, "formation_energy_eV_per_atom": -0.376, "band_gap_eV": 0.39, "least_direct_gap_eV": 0.56, "magnetic_order": "none"}, "measured": ["Measured at an unlisted temperature: a = 8.429 Å and c = 6.865 Å (Müller et al., Zeitschrift für anorganische und allgemeine Chemie 398, 207, 1973; COD 1527851). The relaxed volume is 4.1% larger. In the measured cell, the relaxed fractional coordinates put every atom within 0.01 Å of its measured place."], "notes_on_the_results": {"notes": ["Relaxed TlGaTe₂: space group I4/mcm, 8 atoms in the primitive cell, 31.75 Å³ per atom, 6.92 g/cm³", "Neighbours: Tl has 2 Tl at 3.47 Å and 8 Te at 3.62 Å. Ga has 4 Te at 2.69 Å [GaTe₄ tetrahedron, angles 100 to 115°]. Te has 2 Ga at 2.69 Å (80° apart) and 4 Tl at 3.62 Å. The shortest Ga–Ga distance is 3.47 Å.", "Formation energy: −0.376 eV per atom, from hcp Tl (space group P6_3/mmc), α-Ga (space group Cmce) and trigonal Te (space group P3_121).", "Magnetism: no moments survive from a start with parallel spins.", "Band gap (optB88-vdW): 0.39 eV, indirect, from the zone-boundary point k = (1, 0, 0) to a point near k = (0.5, 0.5, 0.26). The least direct gap is 0.56 eV, at a point near k = (1, 0, 0.14). Spin–orbit coupling, which is left out, may narrow or close this gap. In our tests on 202 insulators with thallium, pooled over methods from PBE and r²SCAN to hybrids and G₀W₀, it took 0.15 eV off the gap in the median, and up to 1.0. Here k is in the reciprocal axes of the conventional cell.", "These runs have the PAW file Te_sv_GW, which has Te's 4s, 4p and 4d shells in the valence, though most of our runs in VASP freeze those."]}, "run_times": {"this_calculation": ["VASP, optB88-vdW single point (8 atoms, 3×3×3 k-mesh, spin-polarised, light settings): 76 s on 16 vCPUs (AMD EPYC).", "The learned potential PET-OMat, finite-difference Hessian to precondition DFT's relaxation, 2 runs (8 atoms): 8 to 12 s each on 4 vCPUs (AMD EPYC).", "VASP, optB88-vdW relaxation, 2 runs (8 atoms): 5.0 min (3×3×3 k-mesh, 4 steps) and 5.2 min (96 k-points, 3 steps) on 16 vCPUs (AMD EPYC).", "VASP, optB88-vdW single point with band energies (8 atoms, 96 k-points, bands at 161 k-points): 10 min on 16 vCPUs (Intel Xeon).", "Together these used 5.8 vCPU-hours."]}}